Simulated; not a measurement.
{"formula": "Ru3GaGe2", "space_group": "P4/mmm", "property": "plasma frequency and Fermi velocity", "method": {"name": "r²SCAN", "program": "The DFT code and BoltzTraP2 26.3.1", "known_error": "In our tests on 28 metals, its plasma frequencies missed the measured ones by 13% in the median and were mostly too high, most of all in the magnets Fe and FeSn, at 1.7 and 2.6 times the measured."}, "notes": ["BoltzTraP2 interpolated the bands from 1496 irreducible k-points. The sums over the Fermi surface are at 300 K, without spin–orbit coupling. The plasma frequency is Drude's, unscreened. All electrons are taken to have one mean free path λ, which isn't calculated. Correlations that make electrons heavier are left out."], "values": {"plasma_frequency_eV": 6.24, "rms_fermi_velocity_1e5_m_per_s": 9.07, "resistivity_times_mean_free_path_1e-16_ohm_m2": 11.8, "lowest_plasma_frequency_eV": 5.69, "highest_plasma_frequency_eV": 6.49, "resistivity_times_mean_free_path_along_best_axis_1e-16_ohm_m2": 10.9, "resistivity_times_mean_free_path_along_worst_axis_1e-16_ohm_m2": 14.0}, "structure": {"cell": {"a": 3.003, "c": 9.012}, "sites": [["Ru", "1a", 0, 0, 0], ["Ru", "2g", 0, 0, 0.3287], ["Ga", "1d", 0.5, 0.5, 0.5], ["Ge", "2h", 0.5, 0.5, 0.1704]], "relaxed_in": "r²SCAN", "starting_structure": "a calculated one from the Alexandria database"}, "ground_state": {"method": "r²SCAN", "program": "dft", "energy_above_hull_meV_per_atom": 8, "magnetic_order": "none"}, "notes_on_the_results": {"notes": ["The plasma frequency is 6.49 eV in the ab plane and 5.69 along c, with a root mean square of 6.24. On their own k-mesh, these sums have 0.25 states per eV and atom at the Fermi level.", "The resistivity times λ is 10.9 × 10⁻¹⁶ Ω m² in the ab plane and 14.0 along c, with a harmonic mean of 11.8."]}, "run_times": {"this_property": ["r²SCAN single point with band energies, 5 runs (6 atoms, 486 k-points): from 12 s (bands at 98 k-points) to 19 s (bands at 320 k-points) on 4 vCPUs (AMD EPYC), summing to 80 s.", "r²SCAN single point with band energies, 2 runs (6 atoms, 486 k-points): 9 s (bands at 576 k-points) and 15 s (bands at 1,496 k-points) on 16 vCPUs (AMD EPYC).", "BoltzTraP2, band interpolation and Boltzmann transport, 4 runs (6 atoms, 7 bands): from 12 s (234 irreducible k-points) to 25 s (1,496 irreducible k-points) on 4 vCPUs (Intel Xeon), summing to 63 s.", "Together these used 16 vCPU-minutes."]}}